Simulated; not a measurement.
{"formula": "MnTiSe3", "space_group": "C2/m", "property": "altermagnetism and spin splitting", "method": {"name": "r²SCAN", "program": "dft", "known_error": "Its classing of a given order agreed with a second analysis for all 137 antiferromagnets in our tests, so it is as sure as the calculated order and structure."}, "notes": ["These values belong to the calculated collinear order, which may well not be the real one, and another order would have others.", "The remaining notes are on the crystal's structure and ground state.", "r²SCAN can choose the wrong magnetic order, or give one to a crystal that really has none."], "caution": "The crystal's structure or ground state is in some doubt; see the notes after the results.", "structure": {"cell": {"a": 6.392, "b": 11.482, "c": 6.46, "beta": 109.53}, "sites": [["Mn", "4g", 0, 0.1615, 0], ["Ti", "4h", 0, 0.339, 0.5], ["Se", "4i", 0.2663, 0, 0.2569], ["Se", "8j", 0.2486, 0.3189, 0.2598]], "relaxed_in": "r²SCAN", "starting_structure": "a calculated one from the Alexandria database"}, "values": {"is_altermagnet": false, "largest_spin_moment_within_a_sphere_μB": 4.28}, "ground_state": {"method": "r²SCAN", "program": "dft", "energy_above_hull_meV_per_atom": 105, "magnetic_order": "antiferromagnetic", "kind_of_order_is_decided_in_this_method": false}, "notes_on_the_results": {"notes": ["In the calculated order, spins are parallel out to 3.71 Å, and opposed in all of the Mn–Mn pairs at 3.79 Å. The real crystal's pattern can be another.", "It isn't an altermagnet, since a translation takes one spin's atoms to the other's, which makes the two spins' bands the same at every k-point. None of the orders that were searched is one.", "The remaining notes are on the crystal's structure and ground state.", "The magnetic order is undecided, since the lowest states are too close to rank with confidence.", "Calculated moments can open a gap as narrow as this crystal's in one that is really a metal, as r²SCAN's do in TaSe₂, though a real gap may also be wider."]}}